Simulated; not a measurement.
{"formula": "Sc6In2ON", "space_group": "Fm-3m", "property": "relaxed structure and formation energy", "method": {"name": "r²SCAN", "program": "dft", "known_error": "On compounds other than oxides and halides in our tests, it missed measured formation enthalpies by 0.06 eV per atom and volumes by 1.6% on average. Its competing phases and elements may have used one too. Put on one zero, their energies agreed within 0.13 meV per atom in nine of ten, but about one magnetic run in fifty ended in another state."}, "notes": ["A learned potential took the relaxation's first steps, and DFT finished it. No distortion of lower symmetry was looked for, except any that an order of spins or orbitals brings, so the crystal may be unstable against one.", "The hull is built from a list of measured and predicted phases of these elements, in the same method. Most of those were relaxed by a learned potential and then loosely by DFT, which in a few left the potential's cell as it was.", "In our tests the cohesive energies of 22 transition metals missed by 0.4 eV per atom on average, and a compound carries its elements' errors in proportion.", "The states at the Fermi level are averaged over about 0.1 eV.", "Our list of phases has no other structure of this formula, so none was compared."], "values": {"formation_energy_eV_per_atom": -1.453, "energy_above_hull_meV_per_atom": 0, "cohesive_energy_eV_per_atom": 5.11, "band_gap_eV": 0.0, "states_at_fermi_level_per_eV_per_atom": 0.57, "unenhanced_sommerfeld_coefficient_mJ_per_K2_per_mol_of_atoms": 1.35, "density_g_per_cm3": 5.0, "volume_Å3_per_atom": 17.56, "magnetic_order": "none", "dimensions_of_bonding": 3, "is_polar": false, "nearest_neighbours_Å": {"Sc–N": 2.2, "Sc–O": 2.25, "Sc–In": 3.14}, "neighbours": {"Sc": "1 N at 2.20 Å, 1 O at 2.25 Å (N–Sc–O 180°), 8 Sc (4 at 3.11 and 4 at 3.18 Å) and 4 In at 3.14 Å", "In": "12 Sc at 3.14 Å [cuboctahedron]", "O": "6 Sc at 2.25 Å [OSc₆ octahedron]", "N": "6 Sc at 2.20 Å [NSc₆ octahedron]"}, "lowest_mixture_of_other_formulas": [{"formula": "Sc3InN", "space_group": "Pm-3m", "share_of_atoms": 0.5, "formation_energy_eV_per_atom": -1.271, "structure_is_from": "the Materials Project"}, {"formula": "Sc3InO", "space_group": "Pm-3m", "share_of_atoms": 0.5, "formation_energy_eV_per_atom": -1.612, "structure_is_from": "OQMD"}], "energy_above_that_mixture_meV_per_atom": -12}, "structure": {"cell": {"a": 8.89}, "sites": [["Sc", "24e", 0.2527, 0, 0], ["In", "8c", 0.25, 0.25, 0.25], ["O", "4a", 0, 0, 0], ["N", "4b", 0.5, 0.5, 0.5]], "relaxed_in": "r²SCAN", "before_relaxation": {"source": "a calculated one from the Alexandria database", "space_group": "Fm-3m", "cell": {"a": 8.936}, "sites": [["Sc", "24e", 0.2529, 0, 0], ["In", "8c", 0.25, 0.25, 0.25], ["O", "4a", 0, 0, 0], ["N", "4b", 0.5, 0.5, 0.5]]}}, "notes_on_the_results": {"notes": ["The formation energy is relative to hcp Sc (ferromagnetic in r²SCAN, unlike the real metal; the moments lower it by about 40 meV per atom), tetragonal In, O₂ molecules and N₂ molecules.", "The relaxed crystal is itself among the listed phases, one from Alexandria.", "No lower state came from starting with parallel or opposed spins. The first, coarse run had moments, which died in the relaxation."]}, "run_times": {"relaxation_and_ground_state": ["The learned potential PET-MAD, first guess at the structure, which DFT may not use (10 atoms): 10 s on 4 vCPUs (Intel Xeon).", "r²SCAN single point, 8 runs (10 atoms): from 7 s (6×6×6 k-mesh, light settings) to 25 s (6×6×6 k-mesh, spin-polarised, light settings) on 4 vCPUs (AMD EPYC), summing to 1.8 min.", "r²SCAN single point, 3 runs (20 atoms, 108 k-points, spin-polarised, light settings): 9 to 11 s each on 16 vCPUs (AMD EPYC), summing to 30 s.", "r²SCAN relaxation, 2 runs (10 atoms, 6×6×6 k-mesh, spin-polarised, 5 steps): 14 s each on 16 vCPUs (AMD EPYC).", "r²SCAN single point with band energies (10 atoms, 7×7×7 k-mesh, bands at 68 k-points): 14 s on 4 vCPUs (AMD EPYC).", "Together these used 24 vCPU-minutes."]}}